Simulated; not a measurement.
{"material": "Hf₂Si on InGaAs₂(001)", "family": "metallic compounds on III–V and II–VI semiconductors", "design": {"semiconductor": "InGaAs2", "face": "(001)", "contact": "Hf2Si"}, "name": "Hf₂Si on InGaAs₂(001)", "semiconductor": "InGaAs2", "semiconductor_face": "(001)", "contact": "Hf2Si", "contact_structure": "CuAl₂ type", "contact_space_group": "I4/mcm", "spin": "none, so any magnetic order is left out", "terminating_element": null, "segregated_element": null, "method": "Periodic cells of alternating semiconductor and contact, each with two interfaces and its own orientation of the contact, which takes the strain. The learned potential PET-MAD chose each cell's endings and arrangement. Our DFT code then relaxed all but the semiconductor's middle in r²SCAN (PAW, 480 eV). A barrier joins r²SCAN's Fermi level to the bulk's HSE06 band edges through the electrostatic potential in that middle, with spin–orbit coupling in the valence edge. It and the interface energy are means of the cell's two interfaces. The interface energy is against the bulk semiconductor and the strained contact, whose strain energy is the learned potential's, at the chemical potentials given, and against the pure element for any added atoms. A relaxation has settled once its forces are under 0.12 eV/Å and the next step promises under 0.03 eV, or once they are under 0.35 eV/Å and two steps have gained under 0.03 eV.", "check_against_measurements": {"summary": "This method failed its comparison with measurements on such contacts. Against 47 published barriers of cleanly laid contacts on III–V crystals, nearly all pure metals and two on an antimony-covered face, it was 0.30 eV off (root mean square), and 0.19 eV too low on average. The difference between two contacts on one crystal was 0.22 eV off, which is worse than the 0.17 eV of predicting none, though the difference between two semiconductors under one metal did beat that. These compounds, the ordered alloys and interface energies are unchecked. So these values are this method's, and aren't known to be a real contact's.", "properties": {}}, "notes": ["with one cell, the barrier is that of the arrangement found, and another search could give a different one", "arsenic's chemical potential is against its layers as r²SCAN relaxed them, which lie much further apart than in grey arsenic", "every interface is clean and at 0 K; the search lets the outer 3 to 4 Å of each crystal mix, which for a reactive metal can take up most or all of the contact, as that may be only 11 Å thick", "the search is short and can miss the lowest arrangement, and the barriers have no image lowering or band bending", "the k-mesh is shifted to leave out the zone's centre, so states at a band's very edge aren't sampled; a negative barrier means that the Fermi level lies in the band, and its size is rough", "VASP supplied the band edges' small steps from the k-mesh to the true extrema, and the spin–orbit shift", "InGaAs₂ is an ordered crystal, which stands for the alloy with equal parts"], "caution": "Some of these results are doubtful; see the notes after them.", "electron_barrier_eV": -0.31, "hole_barrier_eV": 0.83, "hse06_band_gap_eV": 0.52, "interface_energy_J_per_m2": 0.25, "values_are": "means over the cells", "cells_without_a_result": 0, "barrier_standard_error_eV": 0.14, "barrier_standard_error_is": "from the 0.14 eV by which such a contact's cells usually scatter", "chemical_potentials_against_the_elements_eV": {"In": -0.53, "Ga": -0.53, "As": -0.26, "Hf": -0.59, "Si": -1.18}, "cells": [{"contact_face": "(001)", "contact_strains_percent": [0.2, 0.2], "area_angstrom2": 86.3, "formula": "As52Ga25Hf49In20Si20", "electron_barrier_eV": -0.31, "hole_barrier_eV": 0.83, "interface_energy_J_per_m2": 0.25, "rough_electron_barriers_at_the_semiconductors_upper_and_lower_faces_from_the_field_in_its_middle_eV": [-0.37, -0.26], "k_mesh": [4, 4, 1], "largest_force_eV_per_angstrom": 0.086, "relaxation_settled": true, "thickest_mixed_layer_angstrom": 1.0, "contact_atoms": 69, "contact_atoms_over_3.6_angstrom_from_the_semiconductors": 48, "structure_from_the_learned_potential": {"lattice_angstrom": [[4.154, 8.308, 0.0], [-8.308, 4.154, 0.0], [-2.036, -4.146, 43.278]], "species": ["Hf", "Hf", "Hf", "Hf", "Hf", "Hf", "Hf", "Hf", "Si", "Si", "Si", "Si", "Hf", "Hf", "Hf", "Hf", "Hf", "Hf", "Hf", "Hf", "As", "As", "As", "As", "As", "As", "Ga", "Ga", "Ga", "Ga", "Ga", "As", "As", "As", "As", "As", "In", "In", "In", "In", "In", "As", "As", "As", "As", "As", "Ga", "Ga", "Ga", "Ga", "Ga", "As", "As", "As", "As", "As", "In", "In", "In", "In", "In", "As", "As", "As", "As", "As", "Ga", "Ga", "Ga", "Ga", "Ga", "As", "As", "As", "As", "As", "In", "In", "In", "In", "In", "As", "As", "As", "As", "As", "Ga", "Ga", "Ga", "Ga", "Ga", "As", "As", "As", "As", "As", "In", "In", "In", "In", "In", "As", "As", "As", "As", "As", "Ga", "Ga", "Ga", "Ga", "Ga", "Hf", "As", "As", "As", "As", "As", "As", "Hf", "Hf", "Hf", "Hf", "Hf", "Hf", "Hf", "Hf", "Si", "Si", "Si", "Si", "Hf", "Hf", "Hf", "Hf", "Hf", "Hf", "Hf", "Hf", "Si", "Si", "Si", "Si", "Hf", "Hf", "Hf", "Hf", "Hf", "Hf", "Hf", "Hf", "Si", "Si", "Si", "Si", "Hf", "Hf", "Hf", "Hf", "Hf", "Hf", "Hf", "Hf", "Si", "Si", "Si", "Si"], "cartesian_positions_angstrom": [[-3.896, 10.781, -17.677], [-1.679, 8.077, -17.671], [1.678, 4.397, -17.676], [-4.41, 5.847, -17.677], [0.38, 1.811, -17.649], [-4.531, 2.353, -17.652], [-1.835, 4.546, -17.634], [1.834, 7.928, -17.636], [-0.001, 6.238, -16.496], [-2.076, 2.081, -16.361], [-4.155, 8.313, -16.351], [-6.228, 4.158, -16.32], [-2.373, 10.043, -15.15], [2.37, 5.886, -15.144], [-5.94, 6.584, -15.149], [-2.374, 6.589, -15.14], [-0.339, 3.844, -15.096], [0.342, 8.631, -15.092], [-3.8, 3.876, -15.047], [-0.351, 0.286, -15.049], [-2.065, 2.089, -13.822], [0.001, 6.237, -13.6], [-4.232, 10.582, -13.217], [-4.084, 6.045, -13.22], [-0.714, 10.32, -13.12], [0.703, 2.147, -13.117], [-4.146, 8.316, -11.955], [-0.051, 8.19, -11.859], [0.06, 4.286, -11.857], [-4.193, 4.095, -11.74], [-8.261, 4.217, -11.732], [-2.122, 8.254, -10.519], [-6.174, 8.373, -10.523], [-2.039, 4.115, -10.526], [2.046, 8.362, -10.524], [-6.225, 4.158, -10.38], [-2.101, 6.186, -8.895], [2.097, 6.288, -8.896], [-2.077, 10.33, -8.871], [-6.232, 6.298, -8.875], [-2.077, 2.085, -8.867], [-4.153, 2.073, -7.292], [-4.156, 6.235, -7.293], [-4.155, 10.383, -7.293], [0.0, 2.083, -7.293], [-0.001, 6.232, -7.323], [-4.154, 4.154, -5.92], [-4.154, 8.308, -5.92], [0.0, 0.0, -5.92], [0.0, 4.154, -5.92], [0.0, 8.308, -5.92], [-6.231, 4.154, -4.557], [2.077, 4.154, -4.557], [2.077, 8.308, -4.557], [-2.077, 4.154, -4.557], [-2.077, 8.308, -4.557], [-2.077, 10.385, -2.96], [-6.231, 6.231, -2.96], [2.077, 6.231, -2.96], [-2.077, 2.077, -2.96], [-2.077, 6.231, -2.96], [-4.154, 2.077, -1.363], [-4.154, 6.231, -1.363], [-4.154, 10.385, -1.363], [0.0, 2.077, -1.363], [0.0, 6.231, -1.363], [-4.154, 4.154, 0.0], [-4.154, 8.308, 0.0], [0.0, 0.0, 0.0], [0.0, 4.154, 0.0], [0.0, 8.308, 0.0], [-6.231, 4.154, 1.363], [2.077, 4.154, 1.363], [2.077, 8.308, 1.363], [-2.077, 4.154, 1.363], [-2.077, 8.308, 1.363], [-2.077, 10.385, 2.96], [-6.231, 6.231, 2.96], [2.077, 6.231, 2.96], [-2.077, 2.077, 2.96], [-2.077, 6.231, 2.96], [-4.154, 2.077, 4.557], [-4.154, 6.231, 4.557], [-4.154, 10.385, 4.557], [0.0, 2.077, 4.557], [0.0, 6.231, 4.557], [-4.154, 4.154, 5.92], [-4.154, 8.308, 5.92], [0.0, 0.0, 5.92], [0.0, 4.154, 5.92], [0.0, 8.308, 5.92], [-6.248, 4.149, 7.317], [2.071, 4.14, 7.315], [2.081, 8.331, 7.282], [-2.058, 4.168, 7.314], [-2.076, 8.29, 7.292], [-2.045, 10.352, 8.87], [2.114, 6.258, 8.847], [-2.013, 2.086, 8.884], [-2.076, 6.246, 8.913], [-6.294, 6.225, 8.921], [0.047, 6.228, 10.445], [-4.096, 2.276, 10.479], [-4.122, 10.23, 10.476], [-4.21, 6.15, 10.498], [-0.035, 1.811, 10.612], [0.29, 8.457, 11.509], [-4.511, 8.197, 11.71], [-3.954, 12.178, 11.922], [-4.292, 4.215, 12.01], [-0.465, 2.471, 12.918], [-0.001, 6.169, 13.104], [1.58, 4.046, 13.225], [2.196, 7.835, 13.289], [-2.166, 4.616, 13.339], [-1.385, 8.454, 13.347], [-6.182, 4.132, 13.724], [-4.039, 8.345, 14.067], [-0.311, 0.448, 15.194], [2.494, 5.919, 15.259], [-5.837, 6.584, 15.275], [-2.324, 10.082, 15.3], [-2.409, 6.544, 15.302], [-0.263, 3.742, 15.314], [-3.779, 3.839, 15.336], [0.387, 8.681, 15.344], [0.054, 6.226, 16.437], [-2.034, 2.093, 16.554], [-6.209, 4.185, 16.64], [-4.108, 8.332, 16.662], [-4.354, 5.85, 17.828], [1.728, 4.439, 17.837], [-1.624, 8.047, 17.842], [-3.868, 10.802, 17.831], [-4.509, 2.335, 17.841], [-1.765, 4.558, 17.85], [1.854, 7.927, 17.849], [0.433, 1.849, 17.846], [-6.189, 4.171, 19.136], [0.048, 6.24, 19.14], [-2.033, 2.089, 19.123], [-4.105, 8.325, 19.149], [-0.346, 0.278, 20.431], [-2.42, 6.504, 20.443], [-2.297, 10.014, 20.441], [-0.216, 3.777, 20.441], [-5.924, 6.632, 20.441], [0.304, 8.71, 20.442], [-3.725, 3.903, 20.44], [2.509, 5.985, 20.444], [-2.033, 2.09, 21.711], [-4.109, 8.322, 21.752], [-6.189, 4.169, 21.746], [0.045, 6.244, 21.717], [-4.5, 2.356, 23.019], [1.734, 4.426, 23.025], [1.857, 7.934, 23.023], [-4.371, 5.856, 23.023], [-1.773, 4.554, 23.022], [-3.852, 10.787, 23.024], [0.43, 1.826, 23.022], [-1.648, 8.063, 23.029], [-6.188, 4.168, 24.335], [0.044, 6.244, 24.308], [-2.035, 2.09, 24.314], [-4.11, 8.321, 24.335]]}, "structure_relaxed_in_r2scan": {"lattice_angstrom": [[4.154, 8.308, 0.0], [-8.308, 4.154, 0.0], [-2.014, -4.152, 43.272]], "species": ["Hf", "Hf", "Hf", "Hf", "Hf", "Hf", "Hf", "Hf", "Si", "Si", "Si", "Si", "Hf", "Hf", "Hf", "Hf", "Hf", "Hf", "Hf", "Hf", "As", "As", "As", "As", "As", "As", "Ga", "Ga", "Ga", "Ga", "Ga", "As", "As", "As", "As", "As", "In", "In", "In", "In", "In", "As", "As", "As", "As", "As", "Ga", "Ga", "Ga", "Ga", "Ga", "As", "As", "As", "As", "As", "In", "In", "In", "In", "In", "As", "As", "As", "As", "As", "Ga", "Ga", "Ga", "Ga", "Ga", "As", "As", "As", "As", "As", "In", "In", "In", "In", "In", "As", "As", "As", "As", "As", "Ga", "Ga", "Ga", "Ga", "Ga", "As", "As", "As", "As", "As", "In", "In", "In", "In", "In", "As", "As", "As", "As", "As", "Ga", "Ga", "Ga", "Ga", "Ga", "Hf", "As", "As", "As", "As", "As", "As", "Hf", "Hf", "Hf", "Hf", "Hf", "Hf", "Hf", "Hf", "Si", "Si", "Si", "Si", "Hf", "Hf", "Hf", "Hf", "Hf", "Hf", "Hf", "Hf", "Si", "Si", "Si", "Si", "Hf", "Hf", "Hf", "Hf", "Hf", "Hf", "Hf", "Hf", "Si", "Si", "Si", "Si", "Hf", "Hf", "Hf", "Hf", "Hf", "Hf", "Hf", "Hf", "Si", "Si", "Si", "Si"], "cartesian_positions_angstrom": [[-3.887, 10.78, -17.658], [-1.688, 8.06, -17.656], [1.683, 4.416, -17.656], [-4.424, 5.846, -17.665], [0.381, 1.803, -17.649], [-4.534, 2.358, -17.645], [-1.828, 4.536, -17.616], [1.822, 7.932, -17.621], [-0.004, 6.238, -16.477], [-2.075, 2.079, -16.386], [-4.157, 8.313, -16.351], [-6.232, 4.158, -16.338], [-2.39, 10.065, -15.173], [2.4, 5.906, -15.137], [-5.923, 6.561, -15.178], [-2.405, 6.569, -15.132], [-0.312, 3.792, -15.092], [0.309, 8.681, -15.09], [-3.798, 3.864, -15.076], [-0.352, 0.299, -15.073], [-2.078, 2.081, -13.907], [-0.003, 6.235, -13.583], [-4.217, 10.542, -13.177], [-4.1, 6.087, -13.176], [-0.816, 10.295, -13.069], [0.811, 2.182, -13.073], [-4.152, 8.315, -11.846], [-0.035, 8.221, -11.88], [0.037, 4.257, -11.877], [-4.212, 4.066, -11.794], [-8.252, 4.253, -11.793], [-2.086, 8.248, -10.478], [-6.22, 8.375, -10.478], [-2.066, 4.109, -10.538], [2.065, 8.362, -10.536], [-6.232, 4.158, -10.388], [-2.097, 6.164, -8.896], [2.097, 6.305, -8.896], [-2.074, 10.345, -8.874], [-6.235, 6.278, -8.873], [-2.077, 2.08, -8.881], [-4.15, 2.076, -7.277], [-4.157, 6.232, -7.277], [-4.151, 10.385, -7.277], [-0.004, 2.08, -7.277], [0.0, 6.231, -7.302], [-4.154, 4.154, -5.92], [-4.154, 8.308, -5.92], [0.0, 0.0, -5.92], [0.0, 4.154, -5.92], [0.0, 8.308, -5.92], [-6.231, 4.154, -4.557], [2.077, 4.154, -4.557], [2.077, 8.308, -4.557], [-2.077, 4.154, -4.557], [-2.077, 8.308, -4.557], [-2.077, 10.385, -2.96], [-6.231, 6.231, -2.96], [2.077, 6.231, -2.96], [-2.077, 2.077, -2.96], [-2.077, 6.231, -2.96], [-4.154, 2.077, -1.363], [-4.154, 6.231, -1.363], [-4.154, 10.385, -1.363], [0.0, 2.077, -1.363], [0.0, 6.231, -1.363], [-4.154, 4.154, 0.0], [-4.154, 8.308, 0.0], [0.0, 0.0, 0.0], [0.0, 4.154, 0.0], [0.0, 8.308, 0.0], [-6.231, 4.154, 1.363], [2.077, 4.154, 1.363], [2.077, 8.308, 1.363], [-2.077, 4.154, 1.363], [-2.077, 8.308, 1.363], [-2.077, 10.385, 2.96], [-6.231, 6.231, 2.96], [2.077, 6.231, 2.96], [-2.077, 2.077, 2.96], [-2.077, 6.231, 2.96], [-4.154, 2.077, 4.557], [-4.154, 6.231, 4.557], [-4.154, 10.385, 4.557], [0.0, 2.077, 4.557], [0.0, 6.231, 4.557], [-4.154, 4.154, 5.92], [-4.154, 8.308, 5.92], [0.0, 0.0, 5.92], [0.0, 4.154, 5.92], [0.0, 8.308, 5.92], [-6.249, 4.163, 7.3], [2.074, 4.149, 7.295], [2.08, 8.339, 7.266], [-2.066, 4.174, 7.287], [-2.081, 8.299, 7.272], [-2.058, 10.362, 8.87], [2.12, 6.268, 8.848], [-2.007, 2.1, 8.884], [-2.108, 6.25, 8.9], [-6.306, 6.236, 8.928], [0.025, 6.216, 10.392], [-4.107, 2.274, 10.452], [-4.131, 10.25, 10.488], [-4.222, 6.142, 10.499], [-0.04, 1.803, 10.607], [0.272, 8.448, 11.48], [-4.555, 8.199, 11.724], [-4.029, 12.184, 11.989], [-4.281, 4.206, 12.04], [-0.456, 2.485, 12.941], [-0.019, 6.158, 13.044], [1.584, 4.104, 13.262], [2.12, 7.862, 13.327], [-2.168, 4.62, 13.324], [-1.339, 8.421, 13.39], [-6.154, 4.142, 13.755], [-4.017, 8.343, 14.061], [-0.306, 0.435, 15.186], [2.526, 5.939, 15.291], [-5.832, 6.59, 15.285], [-2.292, 10.072, 15.302], [-2.401, 6.516, 15.323], [-0.28, 3.757, 15.316], [-3.744, 3.839, 15.356], [0.41, 8.667, 15.393], [0.061, 6.213, 16.452], [-2.017, 2.089, 16.572], [-6.188, 4.186, 16.652], [-4.089, 8.329, 16.658], [-4.346, 5.85, 17.815], [1.748, 4.44, 17.811], [-1.606, 8.035, 17.821], [-3.841, 10.797, 17.81], [-4.495, 2.34, 17.838], [-1.747, 4.544, 17.847], [1.873, 7.922, 17.844], [0.442, 1.836, 17.827], [-6.179, 4.17, 19.135], [0.068, 6.232, 19.149], [-2.017, 2.08, 19.145], [-4.09, 8.322, 19.146], [-0.33, 0.271, 20.448], [-2.4, 6.503, 20.458], [-2.28, 10.007, 20.452], [-0.204, 3.77, 20.451], [-5.908, 6.632, 20.46], [0.322, 8.696, 20.462], [-3.707, 3.9, 20.456], [2.526, 5.968, 20.456], [-2.02, 2.084, 21.711], [-4.09, 8.317, 21.742], [-6.175, 4.162, 21.745], [0.064, 6.233, 21.721], [-4.481, 2.347, 23.006], [1.753, 4.424, 23.003], [1.876, 7.926, 23.005], [-4.357, 5.848, 22.993], [-1.756, 4.547, 23.004], [-3.834, 10.782, 22.998], [0.444, 1.822, 23.004], [-1.626, 8.05, 22.999], [-6.172, 4.162, 24.311], [0.062, 6.237, 24.292], [-2.019, 2.083, 24.321], [-4.091, 8.313, 24.31]]}}], "notes_on_the_results": {"notes": ["in cell 1 the two interfaces together are rich in the semiconductor's anions, as the search could choose among a face's endings and add atoms; a real contact with fewer to draw on could have another barrier", "the chemical potentials given are in the middle of the range that the two crystals allow; the search could add or remove atoms at those, as if from a reservoir, and the interface energy includes what that gained; had the two crystals been their only source, with pure elements left over, the same cells would give about 1.1 J/m², or less if those elements reacted in turn", "at electron barriers under 0.17 eV the Fermi level is inside r²SCAN's own conduction band, whose electrons may hold the barrier up", "the calculated gap is 0.2 to 0.4 eV narrower than the measured one"]}, "run_times": ["structure search with the learned potential PET-MAD, 2 runs (166 to 184 atoms): 369 to 1,103 s each on 16 vCPUs (AMD EPYC, Intel Xeon).", "r²SCAN relaxation in our DFT code (166 atoms): 725 s on 16 vCPUs (AMD EPYC).", "r²SCAN single point in our DFT code (166 atoms): 1,774 s on 60 vCPUs (AMD EPYC)."]}